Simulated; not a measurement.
{"material": "P6₃/mmc Ru(0001) on Pm-3m YMg(111)", "family": "joints between two conductors", "design": {"substrate": "YMg", "film": "Ru", "fit": 1}, "method": "One abrupt interface between two stoichiometric slabs in vacuum, at 0 K, with the film strained to the substrate. Indices are on the axes of each space group's standard setting. Each crystal was relaxed beforehand in r²SCAN+rVV10 in VASP. The learned potential PET-MAD ranked its faces and endings, and with D3 chose the arrangement, and but for magnetic metals and some other magnets set the film's thinning and inner displacements and each slab's far face, which DFT holds as they are. r²SCAN+rVV10 in our DFT code (PAW, 480 eV, dipole correction) relaxed up to 6 Å on each side of the interface, and the same atoms of each slab alone, for up to three pairs of endings. The values are those of the pair with the highest work of separation less the cost of its two cuts, which is the potential's less what the bare slabs gain in DFT.", "check_against_measurements": {"summary": "The works were compared with published values for 30 pairs. The 6 pairs of solid elements, whose values rest on estimated surface energies, were 0.27 J/m² off (root mean square), but the 24 of a metal on a carbide, nitride or boride, mostly measured as liquid drops and then raised by 28% (the median by which the solid metals' calculated surface energies exceed their liquids' measured surface tensions), were 1.3 J/m² too high on average, and their differences hardly beat predicting none (1.15 against 1.26 J/m²). The work functions of 41 faces, nearly all of elements, were 0.31 eV off, and 0.11 eV too low on average. Works between other compounds, and the distance, are unchecked. About a fifth of the library was added after this comparison: most of its magnets, ordered alloys and semimetals, every crystal of over 24 atoms, and those with Pr, Nd or a noble gas.", "properties": {"work of separation": {"bar": "missed, with an error in a change of 1.18 J/m², against a bar of 0.45 and 1.44 for predicting no change", "least_change_taken_as_resolved": "1.45 J/m²"}, "contact potential": {"bar": "missed, with an error in a change of 0.41 eV, against a bar of 0.30 and 0.82 for predicting no change", "least_change_taken_as_resolved": "0.45 eV"}}}, "warnings": ["Nothing tests how far the two crystals would react in time, or whether this interface could be grown. Other faces, endings or oxygen contents can give very different values."], "substrate": {"formula": "YMg", "space_group": "Pm-3m", "lattice_lengths_A": [3.802, 3.802, 3.802], "face": "(111)", "cells_in_the_ending": 1, "outer_planes_before_relaxing": "Y, Mg at 1.1 Å, Y at 2.2 Å", "on_the_relaxed_bare_face": "each element's outermost atom lies at a depth of 0.0 Å for Y and 1.0 Å for Mg", "bare_work_function_eV": 2.79}, "film": {"formula": "Ru", "space_group": "P6_3/mmc", "lattice_lengths_A": [2.699, 2.699, 4.267], "face": "(0001)", "cells_in_the_ending": 1, "outer_planes_before_relaxing": "Ru, Ru at 2.1 Å", "note": "The lattice lengths are the unstrained crystal's, and the bare levels the strained film's.", "bare_work_function_eV": 5.15}, "fit": "4 cells of Ru(0001) on 1 of YMg(111), with [2-1-10] along [10-1], in 25.0 Å² and 36 atoms; the film is strained by −0.4% and −0.4% in the plane and +0.3% along its normal", "values": {"work_of_separation_J_per_m2": 3.24, "shortest_distance_across_A": 2.69, "contact_potential_eV": 2.37}, "standard_errors": {}, "definitions": {"work_of_separation_J_per_m2": "The energy to part the interface into two relaxed slabs, with the film still strained.", "shortest_distance_across_A": "The shortest distance between an atom of the substrate and one of the film.", "contact_potential_eV": "The film's work function less the substrate's, on the bare faces that join."}, "search": ["the learned potential PET-MAD, with D3's dispersion, relaxed 32 placings of 2 pairs of endings, and has a work of separation of 3.41 J/m² for this one", "YMg ends, before relaxing and in one cell of its face, in Y, Mg at 1.1 Å, Y at 2.2 Å", "Ru ends, before relaxing and in one cell of its face, in Ru, Ru at 2.1 Å"], "other_endings": ["in the same DFT with YMg ending in Mg, Y at 1.1 Å, Mg at 2.2 Å, which ranks 0.11 J/m² behind: contact potential +1.66 eV and work of separation 3.13 J/m², with a bare work function of 3.49 eV for YMg and Ru–Mg nearest across (its joined cell's furthest atom, of Mg, moved 0.37 Å)"], "bonding": "shortest distance across 2.69 Å (Ru–Y, the film's atom first); contacts within 1.17 times their covalent radii and 0.7 Å of both atoms' shortest: Ru–Y 16.0 per nm² at 2.69–3.51 Å, Ru–Mg 12.0 per nm² at 2.82–2.85 Å", "structure": {"cell_A": [[5.377, 0.0, 0.0], [-2.689, 4.657, 0.0], [0.0, 0.0, 38.4]], "symbols": "Mg Y Mg Y Mg Y Mg Y Mg Y Mg Y Ru Ru Ru Ru Ru Ru Ru Ru Ru Ru Ru Ru Ru Ru Ru Ru Ru Ru Ru Ru Ru Ru Ru Ru", "substrate_atoms": 12, "positions_from_the_learned_potential_A": [[0.0, 3.1, 7.21], [2.69, 1.54, 8.25], [2.69, 4.65, 9.01], [-0.0, 3.1, 10.25], [2.69, 1.55, 11.43], [0.0, 0.0, 12.44], [0.0, 3.1, 13.53], [2.69, 1.56, 14.79], [-0.0, 0.01, 15.5], [-0.0, 3.11, 16.98], [2.69, 1.55, 18.24], [-0.0, 0.0, 18.52], [0.0, 1.56, 31.19], [4.03, 0.79, 29.13], [0.0, 1.56, 26.98], [4.05, 0.78, 24.85], [-0.0, 1.6, 22.71], [3.98, 0.83, 20.68], [2.69, 1.56, 31.19], [1.35, 0.79, 29.13], [2.69, 1.56, 26.98], [1.33, 0.78, 24.85], [2.69, 1.56, 22.8], [1.4, 0.83, 20.68], [-1.34, 3.89, 31.19], [2.69, 3.12, 29.13], [-1.34, 3.89, 26.98], [2.69, 3.14, 24.85], [-1.31, 3.87, 22.7], [2.69, 3.05, 20.68], [1.35, 3.89, 31.19], [0.0, 3.12, 29.13], [1.35, 3.89, 26.98], [0.0, 3.12, 24.85], [1.31, 3.88, 22.7], [-0.0, 3.13, 19.99]], "relaxed_positions_A": [[0.0, 3.1, 7.21], [2.69, 1.54, 8.25], [2.69, 4.65, 9.01], [-0.0, 3.1, 10.25], [2.69, 1.55, 11.43], [0.0, 0.0, 12.44], [0.0, 3.1, 13.53], [2.7, 1.55, 14.84], [0.0, -0.0, 15.49], [0.02, 3.09, 16.95], [2.71, 1.54, 18.24], [0.02, -0.01, 18.48], [-0.0, 1.56, 31.18], [4.03, 0.78, 29.12], [-0.0, 1.56, 26.97], [4.03, 0.78, 24.82], [-0.01, 1.59, 22.69], [3.99, 0.81, 20.65], [2.69, 1.56, 31.18], [1.34, 0.78, 29.12], [2.69, 1.56, 26.97], [1.32, 0.78, 24.82], [2.68, 1.56, 22.77], [1.38, 0.82, 20.66], [-1.34, 3.89, 31.18], [2.69, 3.11, 29.12], [-1.35, 3.89, 26.97], [2.68, 3.13, 24.82], [-1.33, 3.88, 22.68], [2.67, 3.06, 20.66], [1.34, 3.89, 31.18], [-0.0, 3.11, 29.12], [1.34, 3.89, 26.97], [-0.01, 3.12, 24.83], [1.31, 3.88, 22.69], [-0.02, 3.12, 20.45]], "largest_force_eV_per_A": 0.047}, "run_times": ["structure search with the learned potential PET-MAD and D3 (36 atoms): 89 s on 16 vCPUs (AMD EPYC).", "r²SCAN+rVV10 relaxation of a slab in our DFT code, 5 runs (12 to 36 atoms): 11 to 225 s each on 16 vCPUs (AMD EPYC, Intel Xeon).", "r²SCAN+rVV10 single point of a slab in our DFT code, 5 runs (12 to 36 atoms): 11 to 181 s each on 16 vCPUs (AMD EPYC, Intel Xeon)."]}